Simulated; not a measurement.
{"formula": "Ba4PdPtCl2", "space_group": "P2/m", "property": "electric field gradients and quadrupole couplings", "method": {"name": "r²SCAN+rVV10", "program": "dft", "known_error": "In our tests on 74 crystals, 83 quadrupole couplings of various elements lay typically 10% from the measured ones, and within 25% four times in five, though small ones can be far off."}, "notes": ["The gradients are for atoms at rest. Vzz is the tensor's principal value of largest size. A coupling is the size of eQVzz/h, for the isotope's tabulated quadrupole moment Q (Stone, IAEA, INDC(NDS)-0833, 2021). A site's number counts its element's sites in the structure's order.", "Spin–orbit coupling is left out, which can move the gradients at and beside Pt. In our tests it moved some heavy elements' by next to nothing, and Bi's in Bi₂Se₃ by over half."], "caution": "Some of these results are doubtful; see the notes after them.", "structure": {"cell": {"a": 7.709, "b": 4.446, "c": 8.294, "beta": 107.93}, "sites": [["Ba", "2m", 0.2611, 0, 0.7745], ["Ba", "2n", 0.2447, 0.5, 0.2258], ["Pd", "1a", 0, 0, 0], ["Pt", "1e", 0.5, 0.5, 0], ["Cl", "1f", 0, 0.5, 0.5], ["Cl", "1g", 0.5, 0, 0.5]], "relaxed_in": "r²SCAN+rVV10", "starting_structure": "a calculated one from the Alexandria database"}, "values": {"sites": {"Ba1": {"Vzz_1e21_V_per_m2": -2.49, "asymmetry": 0.11, "isotope": "137Ba", "quadrupole_coupling_size_MHz": 14.2, "highest_NQR_line_MHz": 7.11}, "Ba2": {"Vzz_1e21_V_per_m2": -2.31, "asymmetry": 0.2, "isotope": "137Ba", "quadrupole_coupling_size_MHz": 13.2, "highest_NQR_line_MHz": 6.64}, "Pd": {"Vzz_1e21_V_per_m2": null}, "Pt": {"Vzz_1e21_V_per_m2": null}, "Cl1": {"Vzz_1e21_V_per_m2": -0.71, "asymmetry": 0.36, "Vzz_axis": "at 49° to its shortest bond (to Ba)", "isotope": "35Cl", "quadrupole_coupling_size_MHz": 1.39, "highest_NQR_line_MHz": 0.712}, "Cl2": {"Vzz_1e21_V_per_m2": -0.57, "asymmetry": 0.36, "Vzz_axis": "at 44° to its shortest bond (to Ba)", "isotope": "35Cl", "quadrupole_coupling_size_MHz": 1.13, "highest_NQR_line_MHz": 0.576}}}, "ground_state": {"method": "r²SCAN+rVV10", "program": "dft", "energy_above_hull_meV_per_atom": 28, "magnetic_order": "none"}, "notes_on_the_results": {"notes": ["In 10²¹ V/m², Vzz comes out as −3.01 (asymmetry 0.06) at Pd and −9.67 (asymmetry 0.13) at Pt. That isn't given as a value, since it's what is left of large parts that cancel, on which our codes have disagreed.", "By Löwdin's projections, Cl1's p orbital along the axis of Vzz holds 1.82 electrons, and the two across it 1.83 each on average; Cl2's p orbital along the axis of Vzz holds 1.82 electrons, and the two across it 1.83 each on average. These counts move charge from anions to cations, so they compare only between sites with like neighbours, and to about 0.03 electron. In our tests an imbalance of under 0.2 electron followed the gradient poorly.", "At Ba1 and Ba2, a coarser mesh of k-points may change the gradient by up to a quarter, or by 0.04 × 10²¹ V/m² where it is small."]}, "run_times": {"this_property": ["r²SCAN+rVV10 single point with electric field gradients, 2 runs (8 atoms): 29 s (686 k-points) and 56 s (1,458 k-points) on 16 vCPUs (Intel Xeon).", "r²SCAN+rVV10 single point (8 atoms, 336 k-points): 22 s on 16 vCPUs (Intel Xeon).", "Together these used 29 vCPU-minutes."]}}